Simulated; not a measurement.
{"formula": "Ti10RhSb5", "space_group": "I422", "property": "electric field gradients and quadrupole couplings", "method": {"name": "r²SCAN", "program": "dft", "known_error": "In our tests on 74 crystals, 83 quadrupole couplings of various elements lay typically 10% from the measured ones, and within 25% four times in five, though small ones can be far off."}, "notes": ["The gradients are for atoms at rest. Vzz is the tensor's principal value of largest size. A coupling is the size of eQVzz/h, for the isotope's tabulated quadrupole moment Q (Stone, IAEA, INDC(NDS)-0833, 2021). A site's number counts its element's sites in the structure's order.", "Spin–orbit coupling is left out, which can move the gradients at and beside Sb. In our tests it moved some heavy elements' by next to nothing, and Bi's in Bi₂Se₃ by over half."], "caution": "Some of these results are doubtful; see the notes after them.", "values": {"sites": {"Ti1": {"Vzz_1e21_V_per_m2": -2.92, "asymmetry": 0.06, "isotope": "49Ti", "quadrupole_coupling_size_MHz": 17.5, "highest_NQR_line_MHz": 3.74}, "Ti2": {"Vzz_1e21_V_per_m2": -2.64, "asymmetry": 0.27, "isotope": "49Ti", "quadrupole_coupling_size_MHz": 15.7, "highest_NQR_line_MHz": 3.35}, "Rh": {"Vzz_1e21_V_per_m2": 5.11, "asymmetry": 0.0}, "Sb1": {"Vzz_1e21_V_per_m2": 2.26, "asymmetry": 0.0, "Vzz_axis": "along c (towards a neighbouring Rh)", "isotope": "121Sb", "quadrupole_coupling_size_MHz": 29.7, "highest_NQR_line_MHz": 8.91}, "Sb2": {"Vzz_1e21_V_per_m2": 13.1, "asymmetry": 0.63, "Vzz_axis": "at 62° to its shortest bond (to Ti)", "isotope": "121Sb", "quadrupole_coupling_size_MHz": 173, "highest_NQR_line_MHz": 48.5}}}, "structure": {"cell": {"a": 10.472, "c": 5.268}, "sites": [["Ti", "4c", 0, 0.5, 0], ["Ti", "16k", 0.0763, 0.2214, 0.7554], ["Rh", "2a", 0, 0, 0], ["Sb", "2b", 0, 0, 0.5], ["Sb", "8j", 0.3368, 0.8368, 0.25]], "relaxed_in": "r²SCAN", "starting_structure": "a calculated one, made by putting other elements into a structure from the Materials Project or the Crystallography Open Database and relaxing it with the learned potential PET-OMat"}, "ground_state": {"method": "r²SCAN", "program": "dft", "energy_above_hull_meV_per_atom": 8, "magnetic_order": "none"}, "notes_on_the_results": {"notes": ["By Löwdin's projections, Sb1's p orbital along the axis of Vzz holds 1.23 electrons, and the two across it 1.29 each on average; Sb2's p orbital along the axis of Vzz holds 1.26 electrons, and the two across it 1.32 each on average. These counts move charge from anions to cations, so they compare only between sites with like neighbours, and to about 0.03 electron. In our tests an imbalance of under 0.2 electron followed the gradient poorly.", "At Ti1, Ti2 and Rh, a coarser mesh of k-points may change the gradient by up to a quarter, or by 0.04 × 10²¹ V/m² where it is small."]}, "run_times": {"this_property": ["r²SCAN single point with electric field gradients (16 atoms, 648 k-points): 19 s on 16 vCPUs (AMD EPYC).", "r²SCAN single point with electric field gradients (16 atoms, 320 k-points): 57 s on 4 vCPUs (AMD EPYC).", "r²SCAN single point (16 atoms, 320 k-points): 84 s on 4 vCPUs (AMD EPYC).", "Together these used 14 vCPU-minutes."]}}